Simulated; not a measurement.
{"formula": "Y2GeNbN5", "space_group": "Cmc2_1", "property": "Bader charges", "method": {"name": "r²SCAN, with Bader's analysis of the density", "program": "our DFT code", "known_error": "In our tests on over 100 crystals, our DFT code's and VASP's mean charges of an element differed by 0.01 e in the median, and by about 0.3 e at most, in perchlorates, where our DFT code's match a calculation with all the electrons."}, "notes": ["Sites are numbered by element in the order of the structure's list, and are given only where an element's atoms differ by 0.05 e or more.", "A Bader charge is not an oxidation state: in a salt it's usually smaller, and in an alloy it also counts how the atoms share the space.", "Our own script averages the atoms' charges, and gives any maximum of the density on a bond between two like atoms of a non-metal or metalloid to those atoms."], "values": {"mean_charges_e": {"Y": 2.04, "Ge": 2.02, "Nb": 2.4, "N": -1.7}, "charges_of_unlike_sites_e": {"N1": -1.65, "N2": -1.67, "N3": -1.69, "N4": -1.71, "N5": -1.77}, "mean_basin_volumes_Å3": {"Y": 12.3, "Ge": 8.4, "Nb": 10.0, "N": 13.2}}, "structure": {"cell": {"a": 3.164, "b": 13.64, "c": 10.087}, "sites": [["Y", "4a", 0, 0.1174, 0], ["Y", "4a", 0, 0.1293, 0.4321], ["Ge", "4a", 0, 0.491, 0.2377], ["Nb", "4a", 0, 0.2259, 0.7073], ["N", "4a", 0, 0.057, 0.6644], ["N", "4a", 0, 0.2855, 0.0688], ["N", "4a", 0, 0.2965, 0.3428], ["N", "4a", 0, 0.3704, 0.7026], ["N", "4a", 0, 0.4995, 0.4202]], "relaxed_in": "r²SCAN", "starting_structure": "a calculated one from the Alexandria database"}, "ground_state": {"method": "r²SCAN", "program": "our DFT code", "energy_above_hull_meV_per_atom": 4, "magnetic_order": "none"}, "notes_on_the_results": {"notes": ["The remaining notes are on the crystal's structure and ground state.", "At its size, the gap in r²SCAN is typically 20 to 40% too narrow, by our tests, and can be under half the real one."]}, "run_times": {"this_property": ["Our DFT code, r²SCAN single point with Bader charges (18 atoms, 180 k-points): 30 s on 4 vCPUs (AMD EPYC)."]}}